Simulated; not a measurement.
{"film": "amorphous Ga–Zn oxide (Ga:Zn = 2:1)", "defect": "one added F", "series": "Added F atoms in amorphous Ga–Zn oxide (Ga:Zn = 2:1), from site to site", "method": "Plane-wave PAW DFT in our DFT code, at the one k-point (¼, ¼, ¼) and at the film's own fixed lattice. r²SCAN found the structures, with the middle of a smooth cutoff at 330 eV in the searches and then at 540 eV. HSE06, DD-PBE0 and HISS are single points at those structures, at 510 eV. DD-PBE0 has 1/ε∞ = 0.313 of exact exchange, by the film's calculated ε∞, and HISS is a double range-separated hybrid. An even number of electrons was relaxed without spin, and then tested for a lower magnetic state in r²SCAN, but not in the hybrids. \"HSE06, relaxed\" is no single point, but has each structure converged again in HSE06. At each charge DFT relaxed starting structures about the site. Where a first round of those gave a form of the wanted sort, with an even number of electrons, a learned potential proposed more. The lowest form of that sort was taken, which needn't be the lowest in the cell. Where hops were searched, it then settled, step by step, into any lower minimum that it reaches with its charge kept, either over less than 0.2 eV or, if that minimum is no hop away, by a way no higher than its lowest hop. The film wasn't annealed about it. Only the ion F⁻ was searched, between the film's atoms or in the place of an O that it pushes out. The first starts lay within about 3.5 Å of the chosen O, and were followed wherever they relaxed to. A formation energy has the Fermi level at the same method's conduction edge, counts F from ½F₂ at rest, and has Kumagai and Oba's correction for a charge's images. The edges are from a 2×2×2 mesh through Γ. Electrons that spread over more than a quarter of the atoms are the band's, and give no value. Atoms' charges and spins, lengths and harmonic wavenumbers are r²SCAN's, the last with all but the defect's own atoms held. A free energy adds the ideal gases, those atoms' modes and an O₂'s spin states, less the chosen O's three modes for each O of the film that those atoms include or replace, and no other change in the film's vibrations or edges. To see whether the glass itself had relaxed, each of r²SCAN's forms was undone and relaxed, which can miss a gain. A form one hop away wasn't, and may include one. It's the end of a hop that was recorded, and others may end lower. In, Ga and Zn count as bonded to O, F or N within 2.65, 2.35 and 2.5 Å, and to Cl within 0.35 more. Two anions are bonded within 2.1 Å, or 2.3 with Cl. A metal's count of O leaves out an added O₂. Its bond to O is broken or made if it passes that length by 0.15 Å on both sides. Coordinates are in Å from the middle of the defect's anions, or from the O that has most of a lone hole, as are a form's distances to the chosen site and to other forms. The film's change leaves out any atom that is added or taken out, with its bonds.", "film's_making": "The film is modelled by 8 cubic, periodic and stoichiometric cells of 168 atoms, with no surface and no hydrogen of their own. A learned potential cooled each from a melt, at 10 K/ps from 1,900 to 700 K, at no pressure. r²SCAN relaxed the cells to zero pressure, though a cube keeps a shear stress of about 1 GPa, and aged them: it put a vacancy (neutral, and +2) or a proton at each O, or a hydride beside each metal atom, relaxed, undid that and relaxed again, and kept any form that was over 0.04 eV lower with no O–O or metal–metal bond. A wider search can still find lower ones. A sputtered or ALD film isn't made so, and its structure may differ.", "known_errors": "At 30 sites of ten such defects in three compositions, r²SCAN's search was repeated with up to twice the starts and other random shakes. Of their 55 forms, 51 kept their energy within 0.05 eV. The other four differed by 0.3 to 0.5 eV (20 to 35% of r²SCAN's mean gap), two each way, so a search can miss a lower form. In cells four times as large, relaxed again in r²SCAN at the lower cutoff and with no new search, 55 formation energies moved by 0.13 eV, and 39 levels by 0.12 (root mean squares; both about 9% of that gap). Those of charged added O, of two holes and of two trapped electrons moved by up to 0.5. At the same structures, 16 r²SCAN levels differed in VASP by 0.04 eV, and 47 formation energies by 0.08 (root mean squares; 3 and 6% of that gap).", "lab_check": "No energy or level of this defect in an amorphous film was compared with a measurement, so those and their trends with composition are unchecked. In crystals, the enthalpies of making ZnF₂ and GaF₃ from their metals' oxides and F₂, with O₂ given off, were compared with measured ones, at 298 K and with r²SCAN's harmonic modes. HSE06's were 2.5% off (0.05 eV for each F; a root mean square), within our bar of 0.2 eV, r²SCAN's and DD-PBE0's 3%, and HISS's 6%. HSE06's gap of amorphous InGaZnO₄ is 21% under measured ones, and DD-PBE0's and HISS's are 8 to 9% over.", "cell": {"atoms": "Ga48 Zn24 O96", "side_Å": 12.79, "film's_density_g/cm³": 5.08}, "site": "cell 5, site 118, an O that was chosen at random, apart from its cell's others", "cell's_gap_eV": {"r²SCAN": 2.04, "HSE06": 3.27, "DD-PBE0": 4.62, "HISS": 4.23, "HSE06, relaxed": 3.29}, "calculated_static_permittivity_in_the_correction": 10.4, "charges": [{"charge": "−1", "starting_structures": "45", "it_is": "a fluoride ion", "its_anions": [{"atom": "F", "its_metals_(and_how_many_O_each_has)": "Zn at 1.87 Å (3 O), Zn at 2.02 Å (3 O)", "Bader_charge_e": -0.78}], "from_the_chosen_site_Å": 4.92, "film's_change": {"furthest_move": "Zn by 1.70 Å", "move_over_0.5_Å": "5 Zn, 9 O and 1 Ga", "bonds_broken": "1 Ga–O and 5 Zn–O", "bonds_made": "2 Ga–O and 6 Zn–O"}, "atoms_within_3.5_Å_xyz": "F 0.00 0.00 0.00; Zn -0.22 0.84 -1.66; Zn -1.19 0.91 1.35; O -2.31 -0.62 1.59; Ga -1.86 -2.11 0.66; O 0.22 1.39 2.55; O -0.17 -2.78 0.95; O -2.27 -1.74 -1.13; O -0.44 -0.41 -3.05; O 0.67 2.54 -1.77; O -1.90 2.60 0.72; O 2.39 -1.27 1.93; O -2.06 1.89 -1.93; Ga -1.12 -2.03 -2.52; Ga 0.92 -2.34 2.37", "its_own_atoms'_wavenumbers_cm⁻¹": [456, 287, 142], "formation_energy_eV": {"r²SCAN": -4.28, "HSE06": -4.45, "DD-PBE0": -5.18, "HISS": -5.27, "HSE06, relaxed": -4.46}, "of_which_the_images'_correction_in_r²SCAN_eV": 0.11, "to_add_for_a_free_energy_eV": {"against": "1 bar of F₂"}}], "notes": ["At charge −1, this is the form into which it settled while its hops were searched, 0.52 eV under the first search's lowest in r²SCAN.", "At charge −1, the film doesn't go back once the defect is undone, but in r²SCAN stays 0.18 eV over where it began."], "note_on_the_runs": "A run of rough relaxations has up to four, with the time of all and the steps of the longest.", "run_times": ["rough r²SCAN relaxations of a search, in our DFT code, 16 runs (168 to 169 atoms): 62 to 838 s each on 4 vCPUs (AMD EPYC, AMD EPYC 9755, Intel Xeon).", "relaxations with a learned potential, and not DFT (169 atoms): 7 s on one shared H100.", "r²SCAN relaxation and single point, in our DFT code, 5 runs (168 to 169 atoms): 155 to 413 s each on 8 vCPUs (AMD EPYC, Intel Xeon, Intel Xeon 6975P-C).", "single points in HSE06, DD-PBE0, HISS, with the search for lower states, in our DFT code, 3 runs (168 to 169 atoms): 37 to 46 s each on one H100.", "HSE06 relaxation and single point, in our DFT code, 3 runs (168 to 169 atoms): 20 to 25 s each on one H100.", "r²SCAN force constants by finite differences, in our DFT code, 3 runs (168 to 169 atoms): 227 to 295 s each on 8 vCPUs (AMD EPYC, AMD EPYC 9755).", "the molecule F₂ in each method, with its modes, in our DFT code (2 atoms): 292 s on 8 vCPUs (AMD EPYC).", "single points in r²SCAN, HSE06, DD-PBE0, HISS, with the search for lower states, in our DFT code (168 atoms): 124 s on one H100.", "single points in HSE06, with the search for lower states, in our DFT code (168 atoms): 37 s on one H100."]}